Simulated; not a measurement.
{"material": "amorphous SiO₂/largely crystalline HfO₂ with an oxide layer of Pr, at 3.6×10¹⁴ cations/cm²", "family": "thinner and thicker dipole layers between amorphous silica and largely crystalline hafnia", "design": {"dopant": "Pr", "codopant": null, "share": 50, "cations": 4}, "added_cations_1e14_per_cm2": {"Pr": 3.63}, "method": "Learned potentials made this structure. NEP89 quenched the two films, and PET-MAD relaxed them, and then, with every mass set to 25 u, melted the middle of the stack at 5000 K, held it at 3200 K for 4.5 ps, cooled it to 1400 K in 9 ps and then to 100 K, and relaxed it. r²SCAN in our DFT code at 500 eV (PAW, Γ point, dipole correction) then relaxed it for up to 12 steps, towards 0.12 eV/Å. Atoms tagged 0 stayed where the potentials put them, and those tagged 2 moved as one body. The undoped stacks' and crystalline oxides' values were calculated beforehand in our DFT code, with the same PAW files. A threshold shift is the vacuum step of a blank, which is the same stack with a layer of HfO₂, less this stack's. The learned potential is poor for open 4f shells, so it melted La in place of Pr, and only the DFT relaxation tells the two apart. There Pr is trivalent, with its 4f electrons held in the core, so their levels are left out of the gap. The blank's layer has as many cations as this one. What HSE06 adds to the blank is taken from a blank with eight. No cell was tested for whether bonds still join the silica to the hafnia.", "check_against_measurements": "At this dose the method failed its check. With La, Al and Y, mean shifts from the blank were 0.165 V off, where predicting no shift gives 0.166, though the three came out in the measured order. From the stack with no layer, which wasn't the check's zero, they were 0.05 V off. The measured values were interpolated or scaled from other doses, and the other elements and quantities are unchecked at this one. No measured shift was compared for Pr.", "limits": "There is no silicon channel, gate metal or fixed charge, and the layer was put at the interface by hand. The potentials have no explicit long-range electrostatics. PET-MAD's energies favour large dipoles more than r²SCAN's do, so it probably exaggerates differences between layers. The slab's free faces can set its gap. The melt's height is fixed by an assumed volume for each oxide, which the added thickness mostly repeats.", "note": "This is one small glass. Its step scatters from glass to glass by 0.6 to 1.2 V, depending on the layer, so only the mean of many is a prediction. A state's shares are as our DFT code divides it among the atoms, and another division would give other shares.", "caution": "Some of these results are doubtful; see the notes after them.", "zero_of_the_shifts": "The blank only adds HfO₂ to HfO₂, which should shift nothing, yet its vacuum step lies 0.21 ± 0.05 V from that of the stack with no layer, for an unknown cause. So the zero of these shifts is unsure by about that much, and those from the blank were mostly more negative than the measured ones.", "threshold_shift_of_all_cells_V": {"mean": -0.309, "standard_error": 0.072, "cells": 127, "mean_from_the_stack_with_no_layer": -0.095}, "r2SCAN": {"vacuum_step_hafnia_less_silica_eV": -1.302, "slab_gap_eV": 4.361, "highest_filled_state_shares": {"Si": 0.02, "O": 0.94, "Hf": 0.03, "Pr": 0.01}, "lowest_empty_state_shares": {"Si": 0.0, "O": 0.4, "Hf": 0.6, "Pr": 0.0}, "threshold_shift_V": -0.638, "largest_force_left_eV_per_angstrom": 0.097, "dopants": {"Pr": {"effective_coordination_number": 4.96, "oxygen_bond_angstrom": 2.375, "share_of_its_oxygens_on_Si": 0.44, "share_of_its_oxygens_on_Hf": 0.62}}, "Si_O_Si_bridges": 45, "oxygens_on_one_Si": 6, "O_O_bonds": 0}, "structure_from_the_learned_potentials": {"cell_angstrom": [10.5, 10.5, 28.0], "elements": "Si O O Si O O O O O O O O O O Si O O O O Si O Si O Si O O O Si O O Si O Si Si O O O O O Si O O Si Si Si Si Si O O O O O O Si Si O O O Si Si Si Si O O O O O O Si Si O O O O O Hf O O Hf Hf O O O Hf Hf O Hf O Hf O O Hf O O O O O O O O O O Hf Hf O Hf O Hf Hf Hf O O Hf O O O O O O O O Hf O O O O O O Hf O O Hf O Hf Hf O Hf O Hf Hf Hf O O O Pr O O O O Pr Pr O O Pr", "tags": "0110000011001011011111110101001001100110111010111110011011000011000001101222211212122212221112222212212111211111211122111211212112221111222121221111111111", "positions_angstrom": [[5.218, 5.362, 7.964], [1.997, 7.102, 11.704], [9.639, 2.91, 8.758], [4.324, 3.213, 6.075], [1.137, 1.319, 5.891], [6.629, 0.207, 6.093], [0.399, 10.289, 8.045], [4.559, 6.758, 7.405], [6.792, 5.022, 11.794], [6.296, 1.146, 11.972], [2.836, 3.386, 5.433], [2.194, 7.564, 6.621], [1.014, 8.36, 9.794], [7.838, 1.337, 8.211], [2.228, 3.928, 9.118], [8.842, 5.105, 10.061], [4.456, 1.588, 6.204], [8.969, 8.934, 9.735], [7.09, 7.314, 10.694], [0.0, 0.61, 11.78], [5.725, 5.392, 9.47], [4.145, 10.038, 9.332], [2.878, 0.448, 9.747], [8.162, 4.264, 11.26], [0.028, 6.51, 5.473], [1.277, 1.621, 11.626], [10.154, 7.907, 7.626], [0.756, 8.058, 11.358], [5.563, 3.87, 5.199], [4.366, 4.037, 7.498], [2.742, 1.513, 10.939], [4.326, 9.26, 6.252], [7.028, 4.199, 5.901], [9.813, 4.504, 8.91], [9.773, 7.363, 11.614], [3.38, 8.829, 8.617], [7.637, 2.713, 6.109], [4.955, 9.689, 10.685], [7.315, 3.47, 15.321], [1.472, 2.885, 6.17], [2.729, 4.713, 12.271], [7.941, 9.031, 12.373], [7.035, 9.228, 13.754], [0.607, 7.782, 6.303], [3.044, 5.877, 11.239], [0.201, 0.11, 6.424], [8.417, 8.163, 11.081], [8.957, 4.052, 12.644], [9.522, 0.868, 10.472], [0.596, 9.586, 11.966], [3.738, 1.02, 12.136], [1.792, 2.91, 7.761], [9.182, 0.542, 6.112], [5.996, 6.13, 10.861], [8.659, 1.88, 9.51], [9.522, 5.233, 7.522], [7.817, 2.8, 10.594], [2.93, 2.909, 10.158], [10.381, 8.952, 8.858], [7.81, 1.194, 6.609], [5.103, 0.162, 6.645], [3.623, 8.076, 7.192], [0.806, 4.638, 9.46], [5.481, 9.563, 13.275], [5.194, 0.178, 8.253], [0.514, 9.245, 5.588], [6.644, 5.122, 7.196], [0.252, 3.848, 5.696], [9.777, 5.136, 5.935], [5.119, 0.096, 12.041], [3.055, 5.332, 9.63], [8.309, 4.967, 5.213], [8.955, 4.121, 17.329], [5.439, 8.425, 20.976], [5.44, 5.706, 20.792], [1.942, 6.961, 22.374], [1.941, 5.707, 20.792], [5.12, 2.131, 17.621], [8.926, 5.754, 18.587], [5.437, 1.705, 22.365], [7.143, 9.671, 19.187], [3.687, 0.412, 22.73], [3.728, 10.0, 19.05], [7.188, 9.543, 21.262], [0.189, 4.298, 21.279], [1.936, 3.18, 20.983], [3.713, 8.525, 17.424], [7.185, 2.852, 22.799], [8.936, 1.705, 22.368], [8.938, 3.184, 20.987], [3.666, 7.21, 18.982], [3.632, 3.47, 17.11], [2.212, 9.893, 16.954], [7.188, 8.107, 22.796], [1.932, 0.457, 20.778], [8.943, 5.712, 20.798], [8.935, 0.458, 20.779], [1.941, 8.427, 20.975], [8.687, 9.526, 17.02], [0.186, 2.852, 22.801], [5.437, 0.454, 20.778], [4.555, 6.535, 11.452], [3.688, 4.295, 21.272], [1.778, 0.381, 18.57], [0.211, 9.697, 19.202], [5.399, 5.962, 18.633], [3.69, 8.109, 22.794], [1.978, 5.948, 18.656], [6.968, 3.308, 17.311], [0.337, 3.209, 17.384], [7.104, 7.921, 14.748], [3.662, 4.619, 19.048], [5.44, 6.959, 22.374], [7.505, 1.547, 18.212], [5.519, 9.691, 17.069], [1.793, 4.646, 17.068], [7.185, 0.411, 22.735], [3.692, 5.664, 22.747], [0.217, 2.58, 15.52], [8.71, 6.712, 16.563], [2.214, 2.253, 18.02], [3.69, 9.544, 21.258], [7.098, 4.491, 19.087], [0.225, 4.476, 19.184], [7.19, 5.664, 22.752], [0.195, 8.57, 15.025], [8.94, 8.43, 20.984], [10.369, 1.273, 17.84], [8.922, 0.097, 18.673], [5.439, 3.179, 20.98], [0.197, 5.665, 22.755], [1.935, 1.705, 22.366], [2.288, 7.166, 16.832], [5.64, 0.459, 18.595], [7.13, 8.192, 16.88], [7.694, 10.473, 14.553], [0.19, 9.546, 21.26], [0.184, 0.41, 22.735], [8.942, 6.962, 22.38], [0.359, 7.056, 16.146], [7.188, 4.298, 21.277], [5.277, 7.23, 16.974], [3.686, 2.853, 22.796], [0.194, 8.108, 22.794], [1.553, 3.823, 13.976], [0.137, 6.85, 18.272], [0.071, 5.603, 14.823], [3.287, 3.251, 15.244], [7.244, 7.004, 18.6], [8.289, 5.521, 14.54], [7.645, 2.03, 13.434], [9.803, 1.057, 13.142], [5.404, 4.625, 17.091], [10.132, 0.142, 15.37]]}, "structure_after_r2SCAN": {"cell_angstrom": [10.5, 10.5, 28.0], "elements": "Si O O Si O O O O O O O O O O Si O O O O Si O Si O Si O O O Si O O Si O Si Si O O O O O Si O O Si Si Si Si Si O O O O O O Si Si O O O Si Si Si Si O O O O O O Si Si O O O O O Hf O O Hf Hf O O O Hf Hf O Hf O Hf O O Hf O O O O O O O O O O Hf Hf O Hf O Hf Hf Hf O O Hf O O O O O O O O Hf O O O O O O Hf O O Hf O Hf Hf O Hf O Hf Hf Hf O O O Pr O O O O Pr Pr O O Pr", "tags": "0110000011001011011111110101001001100110111010111110011011000011000001101222211212122212221112222212212111211111211122111211212112221111222121221111111111", "positions_angstrom": [[5.218, 5.362, 7.964], [2.05, 7.156, 11.671], [9.643, 2.924, 8.716], [4.324, 3.213, 6.075], [1.137, 1.319, 5.891], [6.629, 0.207, 6.093], [0.399, 10.289, 8.045], [4.559, 6.758, 7.405], [6.852, 5.044, 11.797], [6.278, 1.131, 11.787], [2.836, 3.386, 5.433], [2.194, 7.564, 6.621], [1.016, 8.334, 9.763], [7.838, 1.337, 8.211], [2.265, 3.945, 9.092], [8.884, 5.126, 10.049], [4.456, 1.588, 6.204], [8.961, 8.954, 9.707], [7.108, 7.302, 10.656], [0.047, 0.633, 11.683], [5.75, 5.35, 9.468], [4.124, 10.05, 9.315], [2.863, 0.483, 9.697], [8.206, 4.272, 11.226], [0.028, 6.51, 5.473], [1.279, 1.705, 11.548], [10.154, 7.907, 7.626], [0.789, 8.087, 11.34], [5.563, 3.87, 5.199], [4.366, 4.037, 7.498], [2.763, 1.557, 10.888], [4.326, 9.26, 6.252], [7.028, 4.199, 5.901], [9.845, 4.506, 8.898], [9.793, 7.417, 11.591], [3.38, 8.829, 8.617], [7.637, 2.713, 6.109], [4.891, 9.65, 10.67], [7.084, 3.403, 15.034], [1.472, 2.885, 6.17], [2.638, 4.717, 12.151], [7.897, 9.059, 12.301], [6.981, 9.238, 13.673], [0.607, 7.782, 6.303], [3.042, 5.896, 11.188], [0.201, 0.11, 6.424], [8.421, 8.179, 11.047], [9.004, 4.018, 12.597], [9.567, 0.87, 10.385], [0.684, 9.642, 11.877], [3.719, 1.034, 12.088], [1.792, 2.91, 7.761], [9.182, 0.542, 6.112], [6.014, 6.124, 10.841], [8.678, 1.891, 9.475], [9.522, 5.233, 7.522], [7.853, 2.809, 10.576], [3.014, 2.938, 10.106], [10.381, 8.952, 8.858], [7.81, 1.194, 6.609], [5.103, 0.162, 6.645], [3.623, 8.076, 7.192], [0.831, 4.619, 9.466], [5.436, 9.616, 13.233], [5.194, 0.178, 8.253], [0.514, 9.245, 5.588], [6.644, 5.122, 7.196], [0.252, 3.848, 5.696], [9.777, 5.136, 5.935], [5.091, 0.112, 11.976], [3.074, 5.376, 9.56], [8.309, 4.967, 5.213], [8.724, 3.969, 17.036], [5.211, 8.247, 20.653], [5.212, 5.528, 20.469], [1.714, 6.783, 22.05], [1.714, 5.529, 20.469], [4.902, 1.976, 17.289], [8.717, 5.587, 18.295], [5.209, 1.527, 22.042], [6.926, 9.469, 18.805], [3.459, 0.234, 22.407], [3.499, 9.833, 18.724], [6.96, 9.365, 20.939], [-0.038, 4.12, 20.956], [1.708, 3.002, 20.66], [3.485, 8.365, 17.109], [6.958, 2.675, 22.476], [8.708, 1.527, 22.045], [8.711, 3.006, 20.664], [3.438, 7.058, 18.673], [3.403, 3.306, 16.769], [1.938, 9.74, 16.641], [6.96, 7.929, 22.473], [1.704, 0.279, 20.456], [8.715, 5.534, 20.475], [8.708, 0.28, 20.456], [1.713, 8.249, 20.652], [8.602, 9.34, 16.748], [-0.041, 2.674, 22.478], [5.209, 0.276, 20.455], [4.576, 6.492, 11.451], [3.461, 4.117, 20.949], [1.565, 0.234, 18.267], [-0.008, 9.561, 18.894], [5.164, 5.791, 18.331], [3.463, 7.931, 22.471], [1.76, 5.793, 18.344], [6.73, 3.158, 17.018], [0.128, 3.077, 17.086], [7.0, 7.898, 14.604], [3.443, 4.454, 18.747], [5.212, 6.781, 22.052], [7.27, 1.384, 17.906], [5.291, 9.569, 16.749], [1.598, 4.49, 16.768], [6.958, 0.233, 22.412], [3.464, 5.486, 22.424], [-0.016, 2.478, 15.237], [8.482, 6.598, 16.373], [2.0, 2.089, 17.702], [3.462, 9.366, 20.935], [6.858, 4.304, 18.778], [0.003, 4.306, 18.872], [6.962, 5.486, 22.429], [0.052, 8.434, 14.658], [8.712, 8.252, 20.661], [10.154, 1.136, 17.532], [8.716, -0.03, 18.359], [5.212, 3.002, 20.657], [-0.031, 5.487, 22.432], [1.708, 1.527, 22.043], [2.049, 7.02, 16.545], [5.411, 0.319, 18.263], [6.934, 8.105, 16.772], [7.665, 10.485, 14.454], [-0.037, 9.368, 20.937], [-0.044, 0.233, 22.412], [8.714, 6.784, 22.057], [0.111, 7.019, 15.896], [6.961, 4.12, 20.954], [5.094, 7.101, 16.717], [3.459, 2.675, 22.473], [-0.034, 7.93, 22.471], [1.259, 3.792, 13.716], [-0.076, 6.705, 18.046], [-0.149, 5.521, 14.654], [3.021, 3.074, 14.931], [7.017, 6.823, 18.394], [8.038, 5.452, 14.376], [7.654, 1.981, 13.263], [9.791, 1.033, 13.014], [5.17, 4.481, 16.771], [10.069, 0.026, 15.175]]}, "notes_on_the_results": {"known_limit": "Where our DFT code holds a lanthanide's 4f shell in the core, it uses pslibrary's PAW files with an added f projector. That projector was set by agreement with VASP, so a repeat in VASP isn't wholly independent. "}, "run_times": ["melt and quench of 2 cells with the learned potential PET-MAD, 64 runs (154 atoms): 2,975 to 7,373 s each on 4 vCPUs (AMD EPYC, Intel Xeon).", "r²SCAN relaxation in our DFT code, 128 runs (154 atoms): 126 to 710 s each on 16 vCPUs (AMD EPYC, Intel Xeon).", "HSE06 single point in our DFT code, 4 runs (154 atoms): 412 to 942 s each on 16 vCPUs (AMD EPYC, Intel Xeon)."]}